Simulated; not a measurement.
{"formula": "C8H12IN3", "space_group": "P-1", "property": "orbital make-up of the electronic states", "method": {"name": "r²SCAN+rVV10, with Löwdin's projections of the states", "program": "our DFT code", "known_error": "In our tests on 61 crystals, our DFT code and VASP agreed within 0.05 eV on a centre and 1 point on a share nine times in ten, but another choice of orbitals often changes a share by 10 to 60% of itself, and typically moves a centre by 0.1 eV, or by 0.3 for an early metal's d and 0.7 for a metal's p."}, "notes": ["Our DFT code projects the states on free atoms' orbitals, made orthogonal by Löwdin's method, and our own script averages over energy, so counts and shares are approximate.", "A shell's centre is the mean energy of the middle 80% of its filled states, over all its element's atoms, and its marks are the means around their 10% and 90% points. Its count includes its share of the bonds, so a formally empty shell has one too.", "Energies are from the valence-band top, and states are counted down to −12 eV. A shell may have gaps between its marks, so its centre is a mean and needn't be a level. Weight in a distant band can pull a mark far out, and the centre too.", "The shares of the highest filled and the lowest empty state are means over any states that are degenerate with them. Those within 0.3 eV can differ, since a flatter band nearby can outweigh that state.", "The rest of the states lies in shells that aren't named, such as most elements' outer s, or in no orbital, as between the atoms.", "These states are calculated without spin–orbit coupling, which would split I 5p.", "The remaining notes are on the crystal's structure and ground state.", "In a crystal of molecules, the gap in r²SCAN+rVV10 was typically 35 to 45% narrower than by G₀W₀ in our tests.", "With spin–orbit coupling a gap in r²SCAN+rVV10 is usually too narrow, so it needn't be nearer the real one than the gap without."], "caution": "Some of these results are doubtful; see the notes after them.", "values": {"filled_shells": {"C 2p": {"electrons_per_atom": 2.8, "centre_eV": -5.88, "lower_mark_eV": -9.7, "upper_mark_eV": -2.4}, "H 1s": {"electrons_per_atom": 0.7, "centre_eV": -6.32, "lower_mark_eV": -10.4, "upper_mark_eV": -3.6}, "N 2p": {"electrons_per_atom": 3.2, "centre_eV": -5.41, "lower_mark_eV": -10.4, "upper_mark_eV": -2.7}, "I 5p": {"electrons_per_atom": 5.8, "centre_eV": -0.2, "lower_mark_eV": -0.3, "upper_mark_eV": -0.1}}, "shares_within_0.3_eV_of_the_valence_band_top_percent": {"I 5p": 95, "C 2p": 3, "H 1s": 1, "the rest": 2}, "shares_within_0.3_eV_of_the_conduction_band_bottom_percent": {"C 2p": 53, "N 2p": 33, "H 1s": 5, "the rest": 8}, "shares_of_the_highest_filled_state_percent": {"I 5p": 96, "C 2p": 2, "the rest": 1}, "shares_of_the_lowest_empty_state_percent": {"C 2p": 52, "N 2p": 32, "H 1s": 5, "I 5p": 1, "the rest": 10}}, "structure": {"cell": {"a": 7.733, "b": 7.793, "c": 8.925, "alpha": 88.33, "beta": 86.18, "gamma": 75.65}, "sites": [["C", "2i", 0.0404, 0.1817, 0.0712], ["C", "2i", 0.0419, 0.7896, 0.6877], ["C", "2i", 0.1882, 0.1184, 0.1502], ["C", "2i", 0.2459, 0.0941, 0.4262], ["C", "2i", 0.2918, 0.3822, 0.74], ["C", "2i", 0.2843, 0.6742, 0.8605], ["C", "2i", 0.3082, 0.4766, 0.8848], ["C", "2i", 0.3353, 0.1928, 0.7654], ["H", "2i", -0.0211, 0.8078, 0.0477], ["H", "2i", 0.1198, 0.7531, 0.5828], ["H", "2i", 0.1606, 0.1259, 0.5286], ["H", "2i", 0.1558, 0.4213, 0.7008], ["H", "2i", 0.2132, 0.4518, 0.9738], ["H", "2i", 0.3258, 0.0621, 0.1145], ["H", "2i", 0.3117, 0.9531, 0.4238], ["H", "2i", 0.311, 0.7349, 0.9621], ["H", "2i", 0.3443, 0.1732, 0.4181], ["H", "2i", 0.3743, 0.7026, 0.7692], ["H", "2i", 0.385, 0.4118, 0.6508], ["H", "2i", 0.4424, 0.4237, 0.923], ["N", "2i", 0.1013, 0.7625, 0.8254], ["N", "2i", 0.1332, 0.1381, 0.2997], ["N", "2i", 0.3696, 0.0421, 0.79], ["I", "2i", 0.2119, 0.6117, 0.3036]], "relaxed_in": "r²SCAN+rVV10", "starting_structure": "a measured one from the Crystallography Open Database"}, "ground_state": {"method": "r²SCAN+rVV10", "program": "our DFT code", "energy_above_hull_meV_per_atom": 191, "magnetic_order": "none"}, "notes_on_the_results": {"notes": ["What a shell has below the lowest energy that is counted, as in the 2s bands of N, O and F, is left out, so its count can be short. That limit may run through a band here, so the marks and centres of H 1s and N 2p may depend on it."]}, "run_times": {"this_property": ["Our DFT code, r²SCAN+rVV10 single point with density of states (48 atoms, 48 k-points, 448-point k-mesh for the density of states): 97 s on 16 vCPUs (AMD EPYC)."]}}